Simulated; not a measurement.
{"formula": "Ca6MgIn", "space_group": "I4/mmm", "property": "optical response and colour of a metal", "method": {"name": "r²SCAN", "program": "dft", "known_error": "In our tests on 21 metals, its reflectance near 633 nm missed the measured one by 4 percentage points in the median, but by 19 to 28 in copper, TiN and AuAl₂, and in an earlier test by 38 in VN."}, "notes": ["The spectrum is that of independent particles, without local fields or spin–orbit coupling. The free electrons' damping isn't calculated, but taken as 0.1 eV. The transitions between bands are smeared by 0.1 eV, and their lifetimes, which would smooth peaks and dips, are left out.", "A reflectance is a flat surface's at normal incidence, and the colour is that of its mirror reflection in daylight. They and ε are means over polarisations. The film is free-standing and has that mean ε, and the sunlight is AM1.5G. The sphere is far smaller than the wavelength, and a value for a range is a mean over photon energy.", "The lowest plasmon is taken as the first energy at which ε₁ rises through zero with an ε₂ under 2, or under 5 if that zero is sharp. The strongest peak of energy loss can lie far higher. Over 8 eV ε₁ often grazes zero, so the plasmon can be many eV wide, and another zero could have counted. Its energy hasn't been tested against measurement."], "structure": {"cell": {"a": 5.486, "c": 19.216}, "sites": [["Ca", "4e", 0, 0, 0.2488], ["Ca", "8g", 0, 0.5, 0.1007], ["Mg", "2a", 0, 0, 0], ["In", "2b", 0, 0, 0.5]], "relaxed_in": "r²SCAN", "starting_structure": "a calculated one from the Alexandria database"}, "values": {"unscreened_plasma_energy_of_free_electrons_eV": 3.65, "least_unscreened_plasma_energy_over_polarisations_eV": 3.31, "polarisation_of_plasmon_and_onset": "along c", "lowest_plasmon_eV": 9.45, "interband_onset_eV": null, "reflectance_percent": {"450 nm": 46, "550 nm": 59, "633 nm": 73, "650 nm": 74}, "permittivity_at_633_nm": {"ε1": -8.2, "ε2": 4.7}, "interband_ε2": {"0.5 eV": 67, "0.75 eV": 36, "1 eV": 31, "1.25 eV": 18, "1.5 eV": 9.1, "2 eV": 4.3, "3 eV": 4.8, "5 eV": 2.5}, "plasmonic_quality_−ε1/ε2_at_633_nm": 1.8, "colour_CIELAB": {"L*": 82, "a*": 7, "b*": 13, "C*": 15}, "sunlight_absorbed_by_an_opaque_piece_percent": 30, "daylight_through_a_10_nm_film_percent": 59, "width_of_hyperbolic_range_eV": 0.0, "absorption_of_a_small_sphere_in_water_um2_per_um3": {"400 to 700 nm": 49, "700 to 1350 nm": 5.1}, "mean_interband_ε2_from_800_to_2500_nm": 29}, "ground_state": {"method": "r²SCAN", "program": "dft", "energy_above_hull_meV_per_atom": 41, "magnetic_order": "none"}, "notes_on_the_results": {"notes": ["The free electrons' plasma energy is 3.65 eV (3.3 across c and 4.2 along c). The plasmon is given for light polarised along c, where the crystal conducts best. That polarisation's ε₁ first rises through zero at 4.86 eV, but with an ε₂ of 2.2 that is too damped to count as a plasmon. With such a loss a zero counts only if its width is under a fifth of its energy, and this one's width is 2.71 eV. The lowest zero that is sharp, or has little loss, is the plasmon at 9.45 eV.", "Up to 8 eV, the mean ε₂ of the transitions between bands has a local peak of 3.5 at 5.6 eV. For light polarised along c, the ε₂ of the transitions between bands is already over 1 at 0.3 eV, the lowest energy that is looked at, so no onset is given. A clear window, in which it stays under 1 just above the plasmon, is looked for only where the plasmon lies under 5 eV.", "At 633 nm, depending on the polarisation, it reflects 75% across c and 69% along c, a contrast of 6 points.", "Between 0.5 and 5 eV, a small sphere of it in water absorbs with its most prominent peak at 3.88 eV, where its cross-section for each volume is 115 μm² per μm³ and ε is −2.3 + 2.4i for the polarisation that absorbs most. The sphere's plasmon needs ε₁ near −3.5 and a small ε₂.", "From 4.86 eV to 5.46 eV, ε₁ is negative for one polarisation and positive for another. But to count as hyperbolic it has to be larger in size than ε₂ in both, and no such range is 0.05 eV wide. Within that stretch it comes nearest at 5.01 eV, where ε is −0.34 + 2.6i across c and 0.31 + 2.4i along c."]}, "run_times": {"this_property": ["r²SCAN single point with independent-particle optics (8 atoms, 243 k-points, 150 bands, k·p interpolation between the k-points): 88 s on 4 vCPUs (AMD EPYC)."]}}